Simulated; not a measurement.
{"material": "amorphous Ni₅₇Zr₃₅Si₈", "family": "amorphous metals", "design": {"base": "Ni", "second": "Zr", "second_percent": 35, "third": "Si", "third_percent": 8, "fourth": null, "fourth_percent": 0}, "nominal_atomic_percent": {"Ni": 57.0, "Si": 8.0, "Zr": 35.0}, "method": "One cell of this glass, which learned potentials quenched from the melt and DFT then relaxed. One cell's values scatter about the glass's. So fast a quench leaves more disorder than a real glass has, and the composition may really crystallise or unmix. VASP then calculated the cells in r²SCAN at one k-point, without spin. A cell counts as relaxed if no force is over 0.15 eV/Å. A learned potential proposes how the ions follow a strain, and directions in which it slides are pinned. That can leave one cell's modulus a fifth too high. The moduli are Voigt's averages, an upper bound. Neighbours are counted within the mean of their solid-angle shells, and their means are over the atoms. The mean bond length is over all those pairs. The check against measurements used each kind of bond's median instead, and not this mean. The formation energy is from the elements' crystals and molecules, whose runs had their own cutoff and k-meshes, with no correction.", "check_against_measurements": {"summary": "Against measurements on amorphous metals, this method's mean error, and its root-mean-square error in a change, were: density 3% high and 9% (31 cases); Young's modulus 9% low and 17% (58 cases, and 2 with no value). Over amorphous materials of all sorts, they were 1% high and 2% for 50 bond lengths, and 1% high and 13% for 53 coordination numbers. No formation energy or thermal conductivity was compared. Magnetisations were compared almost only for alloys rich in Fe, Co and Ni. The spins start parallel, so a dilute alloy can keep a moment here and really be no ferromagnet, as Co₄₅Y₅₅ did, with 0.12 T.", "properties": {"density": {"bar": "missed, with an error in a change of 9%, against a bar of 5.5% and 80% for predicting no change", "least_change_taken_as_resolved": "10%"}, "Young's modulus": {"bar": "missed, with an error in a change of 17% (20% among films), against a bar of 11% and 81% for predicting no change", "least_change_taken_as_resolved": "22%"}}}, "atoms_in_the_cell": {"Ni": 57, "Si": 8, "Zr": 35}, "density_g_per_cm3": 7.635, "youngs_modulus_gpa": null, "mean_coordination": 11.76, "mean_bond_length_angstrom": 2.768, "formation_energy_ev_per_atom": -0.407, "bulk_modulus_gpa": null, "shear_modulus_gpa": null, "failures": [], "structure_from_the_learned_potential": {"cubic_cell_side_angstrom": 11.399, "positions_angstrom": {"Ni": [[8.706, 4.729, 5.871], [5.789, 9.56, 10.484], [3.461, 6.536, 10.599], [3.526, 1.437, 5.154], [11.347, 3.984, 5.996], [6.522, 6.432, 2.774], [2.187, 9.464, 8.293], [2.493, 8.003, 2.194], [6.106, 4.408, 1.31], [8.205, 5.416, 0.996], [9.465, 9.747, 4.0], [0.493, 3.89, 10.844], [10.085, 5.35, 4.044], [10.954, 9.343, 5.95], [9.959, 1.925, 6.011], [7.844, 5.229, 9.893], [3.563, 10.548, 10.34], [4.022, 8.468, 0.383], [7.141, 7.855, 9.191], [6.04, 5.144, 5.039], [9.161, 2.458, 2.188], [10.49, 5.046, 9.358], [1.204, 1.768, 5.917], [11.365, 2.174, 1.15], [6.741, 3.061, 8.474], [5.963, 2.008, 4.606], [8.036, 9.07, 11.392], [10.976, 1.67, 9.878], [1.829, 10.775, 5.559], [3.909, 9.326, 6.386], [1.384, 6.12, 0.501], [2.108, 3.498, 4.495], [1.122, 11.062, 9.701], [3.426, 5.298, 8.392], [3.326, 9.918, 3.794], [10.337, 9.551, 1.137], [7.336, 11.321, 11.388], [3.675, 5.489, 4.45], [10.539, 0.335, 2.681], [1.844, 3.748, 1.69], [1.977, 5.416, 6.347], [4.288, 6.67, 6.508], [8.246, 10.577, 2.076], [8.364, 1.348, 9.691], [4.565, 0.616, 3.064], [7.565, 10.32, 9.244], [4.273, 3.011, 0.432], [3.788, 2.809, 8.96], [8.929, 6.352, 8.058], [7.699, 9.922, 5.669], [5.597, 10.439, 7.881], [2.771, 10.451, 1.418], [9.481, 0.717, 0.59], [7.002, 9.017, 3.62], [6.806, 2.907, 10.917], [5.372, 1.515, 7.094], [10.771, 7.623, 4.104]], "Si": [[11.099, 0.155, 4.869], [7.017, 3.201, 6.157], [0.052, 8.789, 8.383], [6.069, 8.429, 6.697], [2.648, 4.371, 10.69], [0.092, 7.56, 1.626], [4.193, 0.756, 0.872], [0.448, 11.29, 0.766]], "Zr": [[3.848, 5.808, 1.553], [1.519, 8.889, 11.035], [4.306, 8.144, 8.871], [10.826, 6.409, 6.499], [5.637, 9.911, 1.708], [4.711, 7.777, 4.136], [8.779, 7.743, 2.197], [3.133, 0.412, 7.704], [8.061, 7.161, 5.052], [1.88, 8.068, 6.085], [9.292, 3.428, 7.984], [6.712, 1.625, 1.709], [11.031, 2.872, 3.794], [1.324, 5.863, 3.637], [9.948, 10.525, 10.142], [6.582, 5.76, 7.505], [11.206, 0.236, 7.566], [0.754, 9.608, 3.244], [8.353, 0.787, 4.248], [9.757, 7.204, 10.554], [2.108, 1.66, 10.866], [7.773, 4.152, 3.447], [6.397, 7.127, 0.122], [1.985, 1.112, 2.944], [10.666, 4.964, 1.553], [1.237, 3.3, 8.199], [7.797, 0.623, 7.35], [8.843, 8.887, 7.587], [5.269, 4.671, 10.061], [1.302, 6.381, 9.111], [5.531, 0.951, 9.817], [4.117, 3.713, 6.433], [5.41, 10.929, 5.222], [9.256, 3.249, 11.073], [4.351, 3.324, 3.16]]}}, "structure_relaxed_by_dft": {"cubic_cell_side_angstrom": 11.372, "positions_angstrom": {"Ni": [[8.742, 4.676, 5.769], [5.76, 9.598, 10.54], [3.452, 6.547, 10.591], [3.488, 1.45, 5.132], [11.346, 4.002, 5.967], [6.506, 6.44, 2.728], [2.166, 9.465, 8.245], [2.448, 7.921, 2.235], [6.124, 4.39, 1.298], [8.185, 5.42, 0.98], [9.423, 9.722, 4.064], [0.523, 3.904, 10.773], [10.025, 5.399, 3.917], [10.926, 9.336, 5.948], [9.898, 1.925, 6.002], [7.827, 5.249, 9.869], [3.531, 10.538, 10.292], [4.03, 8.443, 0.496], [7.064, 7.877, 9.124], [6.021, 5.143, 4.985], [9.132, 2.469, 2.138], [10.438, 5.066, 9.329], [1.173, 1.752, 5.915], [0.002, 2.143, 1.145], [6.627, 3.109, 8.392], [5.92, 2.008, 4.589], [8.029, 9.075, 0.007], [10.971, 1.699, 9.809], [1.841, 10.707, 5.531], [3.861, 9.291, 6.378], [1.405, 6.093, 0.553], [2.101, 3.466, 4.511], [1.11, 11.019, 9.673], [3.446, 5.258, 8.416], [3.331, 9.839, 3.757], [10.332, 9.54, 1.165], [7.364, 11.355, 11.363], [3.636, 5.498, 4.458], [10.557, 0.337, 2.684], [1.887, 3.725, 1.715], [1.98, 5.411, 6.366], [4.244, 6.657, 6.536], [8.226, 10.557, 2.089], [8.404, 1.301, 9.606], [4.528, 0.615, 3.03], [7.549, 10.297, 9.234], [4.309, 2.937, 0.419], [3.768, 2.79, 8.953], [8.862, 6.339, 8.012], [7.637, 9.914, 5.724], [5.539, 10.419, 7.871], [2.77, 10.422, 1.442], [9.495, 0.685, 0.623], [7.003, 8.996, 3.691], [6.84, 2.896, 10.867], [5.32, 1.515, 7.05], [10.782, 7.609, 4.109]], "Si": [[11.077, 0.15, 4.866], [7.0, 3.213, 6.112], [0.064, 8.737, 8.398], [6.038, 8.424, 6.72], [2.686, 4.344, 10.712], [0.071, 7.542, 1.637], [4.235, 0.647, 0.786], [0.51, 11.233, 0.782]], "Zr": [[3.896, 5.808, 1.565], [1.578, 8.832, 11.029], [4.283, 8.185, 8.901], [10.782, 6.384, 6.495], [5.691, 9.861, 1.771], [4.737, 7.731, 4.169], [8.74, 7.751, 2.201], [3.109, 0.432, 7.671], [8.086, 7.172, 5.092], [1.846, 8.027, 6.009], [9.206, 3.438, 7.938], [6.655, 1.627, 1.696], [10.949, 2.881, 3.812], [1.296, 5.758, 3.625], [9.964, 10.508, 10.145], [6.548, 5.755, 7.441], [11.113, 0.268, 7.564], [0.758, 9.597, 3.251], [8.31, 0.752, 4.231], [9.729, 7.21, 10.533], [2.124, 1.621, 10.814], [7.736, 4.141, 3.407], [6.414, 7.124, 0.088], [1.973, 1.121, 2.959], [10.638, 4.931, 1.464], [1.208, 3.223, 8.145], [7.726, 0.643, 7.299], [8.848, 8.89, 7.593], [5.293, 4.672, 10.064], [1.307, 6.302, 9.075], [5.554, 0.973, 9.747], [4.102, 3.728, 6.415], [5.335, 10.9, 5.206], [9.264, 3.229, 10.992], [4.346, 3.341, 3.146]]}}, "notes_on_the_results": {"why_null": "Values of youngs_modulus_gpa, bulk_modulus_gpa and shear_modulus_gpa that aren't known to be sound are left out."}, "run_times": ["melt and quench on the learned potential PET-MAD-S 1.6, 6 runs (100 atoms): 6,919 to 8,693 s each on 4 vCPUs (AMD EPYC).", "r²SCAN relaxation in VASP, 6 runs (100 atoms): 847 to 3,430 s each on 16 vCPUs (AMD EPYC, Intel Xeon).", "r²SCAN elastic constants in VASP, 6 runs (100 atoms): 1,113 to 2,679 s each on 16 vCPUs (AMD EPYC, Intel Xeon)."]}